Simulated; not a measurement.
{"formula": "UO2(H2PO2)2·H2O", "space_group": "P2_1/c", "property": "phonon spectrum", "method": {"name": "harmonic phonons by finite displacements in r²SCAN+rVV10", "program": "The DFT code for the forces and phonopy 4.13 for the interpolation, with our own scripts for the force constants and sums", "known_error": "In our tests of r²SCAN on insulators without moments, the highest optical frequency at Γ, without any longitudinal shift, was typically 1.3% from the measured one (91 crystals) and the entropy at 298 K 1.2% (62), with nine in ten within about 6 and 4%, but one soft polar mode was 30% too low."}, "notes": ["The force constants are from frozen waves at 8 distinct wavevectors, on a superlattice that is at least 15 Å across.", "The LO–TO splitting is from Born charges and ε∞ found by perturbation theory with r²SCAN.", "The optical frequencies at Γ are without the shift of the longitudinal modes.", "The sums over the modes are given whether or not the crystal survives to each temperature, and leave out anharmonicity and thermal expansion.", "An instability between the calculated wavevectors could be missed, as could a weak one to a uniform strain.", "The Debye temperature is that of a Debye spectrum with the same mean frequency, and can lie far from the usual one, which rests on the sound waves.", "The dispersion's lines are in the reciprocal axes of the conventional cell, and run from Γ up to the wave that doubles the primitive cell. A point with * is interpolated, which is least sure for the lowest branches, and can make a real mode imaginary. At ζ = 0 the longitudinal modes have their shift for that direction. Only the lowest and the highest modes are listed, and … stands for the rest.", "Wavevectors q are in the reciprocal axes of the conventional cell.", "The vibrations are calculated without spin–orbit coupling, which can shift them with such heavy atoms.", "The remaining notes are on the crystal's structure and ground state.", "Where empty 5f levels set the gap, that in r²SCAN+rVV10 can be far narrower than a hybrid functional's, and we haven't tested it against measurement.", "With spin–orbit coupling a gap in r²SCAN+rVV10 is usually too narrow, so it needn't be nearer the real one than the gap without."], "caution": "The crystal's structure or ground state is in some doubt; see the notes after the results.", "structure": {"cell": {"a": 7.597, "b": 9.193, "c": 12.92, "beta": 123.81}, "sites": [["U", "4e", 0.2234, 0.2269, 0.4344], ["H", "4e", 0.1368, -0.0053, 0.2344], ["H", "4e", 0.1966, 0.7341, 0.909], ["H", "4e", 0.1753, 0.1438, 0.1881], ["H", "4e", 0.2675, 0.6431, 0.0881], ["H", "4e", 0.2942, 0.5885, 0.31], ["H", "4e", 0.4826, 0.01, 0.7419], ["P", "4e", 0.1091, 0.6507, 0.96], ["P", "4e", 0.4626, 0.0072, 0.8436], ["O", "4e", 0.0195, 0.6869, 0.6842], ["O", "4e", 0.0587, 0.0015, 0.4044], ["O", "4e", 0.0826, 0.2321, 0.5603], ["O", "4e", 0.2042, 0.0899, 0.2615], ["O", "4e", 0.3345, 0.0539, 0.0436], ["O", "4e", 0.4076, 0.1596, 0.8613], ["O", "4e", 0.4631, 0.1446, 0.5554]], "relaxed_in": "r²SCAN+rVV10", "starting_structure": "a calculated one from the Materials Project"}, "values": {"has_imaginary_modes": false, "highest_frequency_cm-1": 3573, "optical_frequencies_at_gamma_cm-1": [28, 37, 40, 46, 46, 53, 54, 56, 67, 68, 72, 73, 77, 79, 85, 85, 87, 92, 92, 101, 104, 109, 111, 113, 122, 124, 129, 136, 137, 144, 146, 146, 151, 158, 159, 159, 162, 164, 184, 184, 193, 195, 197, 202, 207, 207, 211, 213, 215, 216, 217, 218, 218, 219, 219, 230, 237, 239, 244, 250, 254, 255, 256, 257, 257, 259, 265, 266, 268, 270, 272, 274, 280, 282, 284, 286, 293, 298, 299, 314, 331, 336, 341, 343, 355, 466, 469, 477, 478, 481, 483, 488, 491, 561, 562, 562, 563, 637, 638, 642, 644, 761, 764, 765, 773, 800, 801, 809, 810, 811, 811, 813, 813, 820, 825, 826, 834, 891, 898, 899, 900, 900, 902, 906, 906, 906, 907, 915, 921, 1028, 1031, 1035, 1038, 1043, 1045, 1049, 1051, 1052, 1053, 1056, 1057, 1065, 1066, 1066, 1071, 1095, 1097, 1103, 1104, 1112, 1117, 1137, 1138, 1138, 1139, 1154, 1155, 1155, 1157, 1170, 1183, 1614, 1614, 1618, 1620, 2443, 2443, 2444, 2444, 2464, 2465, 2465, 2466, 2469, 2469, 2470, 2470, 2521, 2522, 2522, 2522, 3439, 3440, 3443, 3455, 3552, 3554, 3559, 3565], "highest_longitudinal_frequency_at_gamma_cm-1": 3573, "frequencies_at_zone_boundary_cm-1": {"q = (0, 0, 1/2)": [18, 18, 25, 25, 39, 39, 42, 42, 51, 51, 62, 62, 70, 70, 75, 75, 83, 83, 91, 91, 94, 94, 98, 98, 111, 111, 122, 122, 126, 126, 132, 132, 142, 142, 149, 149, 157, 157, 160, 160, 177, 177, 188, 188, 193, 193, 206, 206, 208, 208, 216, 216, 217, 217, 218, 218, 222, 222, 237, 237, 242, 242, 248, 248, 257, 257, 258, 258, 264, 264, 269, 269, 272, 272, 279, 279, 286, 286, 288, 288, 310, 310, 314, 314, 340, 340, 351, 351, 470, 470, 476, 476, 483, 483, 489, 489, 561, 561, 563, 563, 637, 637, 643, 643, 764, 764, 768, 768, 801, 801, 810, 810, 812, 812, 814, 814, 822, 822, 829, 829, 898, 898, 900, 900, 906, 906, 906, 906, 913, 913, 916, 916, 1030, 1030, 1038, 1038, 1044, 1044, 1051, 1051, 1054, 1054, 1060, 1060, 1066, 1066, 1071, 1071, 1096, 1096, 1104, 1104, 1114, 1114, 1138, 1138, 1139, 1139, 1155, 1155, 1157, 1157, 1178, 1178, 1615, 1615, 1619, 1619, 2443, 2443, 2444, 2444, 2464, 2464, 2467, 2467, 2469, 2469, 2470, 2470, 2522, 2522, 2522, 2522, 3441, 3441, 3455, 3455, 3553, 3553, 3562, 3562], "q = (0, 1/2, 1/2)": [22, 22, 31, 31, 38, 38, 44, 44, 55, 55, 63, 63, 68, 68, 77, 77, 87, 87, 92, 92, 93, 93, 103, 103, 106, 106, 119, 119, 124, 124, 135, 135, 148, 148, 151, 151, 156, 156, 163, 163, 168, 168, 179, 179, 198, 198, 200, 200, 208, 208, 214, 214, 215, 215, 216, 216, 225, 225, 237, 237, 247, 247, 250, 250, 259, 259, 262, 262, 264, 264, 267, 267, 272, 272, 278, 278, 283, 283, 293, 293, 308, 308, 320, 320, 341, 341, 348, 348, 471, 471, 474, 474, 485, 485, 488, 488, 564, 564, 564, 564, 640, 640, 642, 642, 763, 763, 769, 769, 804, 804, 807, 807, 813, 813, 814, 814, 825, 825, 827, 827, 897, 897, 900, 900, 903, 903, 906, 906, 908, 908, 916, 916, 1032, 1032, 1035, 1035, 1045, 1045, 1046, 1046, 1056, 1056, 1057, 1057, 1066, 1066, 1069, 1069, 1096, 1096, 1112, 1112, 1137, 1137, 1138, 1138, 1146, 1146, 1153, 1153, 1159, 1159, 1172, 1172, 1615, 1615, 1619, 1619, 2443, 2443, 2444, 2444, 2465, 2465, 2466, 2466, 2469, 2469, 2470, 2470, 2522, 2522, 2522, 2522, 3442, 3442, 3446, 3446, 3556, 3556, 3566, 3566], "q = (1/2, 0, 1/2)": [24, 24, 34, 34, 45, 45, 47, 47, 62, 62, 69, 69, 72, 72, 76, 76, 78, 78, 89, 89, 94, 94, 97, 97, 116, 116, 123, 123, 127, 127, 136, 136, 144, 144, 148, 148, 153, 153, 160, 160, 172, 172, 184, 184, 195, 195, 204, 204, 208, 208, 212, 212, 214, 214, 216, 216, 220, 220, 235, 235, 246, 246, 251, 251, 257, 257, 262, 262, 266, 266, 270, 270, 271, 271, 280, 280, 282, 282, 294, 294, 304, 304, 322, 322, 341, 341, 348, 348, 468, 468, 477, 477, 485, 485, 488, 488, 560, 560, 565, 565, 640, 640, 652, 652, 762, 762, 769, 769, 803, 803, 807, 807, 815, 815, 818, 818, 821, 821, 830, 830, 898, 898, 900, 900, 905, 905, 906, 906, 908, 908, 913, 913, 1035, 1035, 1035, 1035, 1045, 1045, 1047, 1047, 1056, 1056, 1057, 1057, 1063, 1063, 1069, 1069, 1096, 1096, 1112, 1112, 1135, 1135, 1137, 1137, 1142, 1142, 1154, 1154, 1158, 1158, 1166, 1166, 1614, 1614, 1618, 1618, 2443, 2443, 2444, 2444, 2464, 2464, 2466, 2466, 2469, 2469, 2470, 2470, 2522, 2522, 2522, 2522, 3441, 3441, 3446, 3446, 3553, 3553, 3563, 3563], "q = (0, 1/2, 0)": [26, 26, 30, 30, 36, 36, 42, 42, 55, 55, 64, 64, 66, 66, 78, 78, 85, 85, 89, 89, 96, 96, 101, 101, 110, 110, 120, 120, 122, 122, 137, 137, 146, 146, 153, 153, 156, 156, 159, 159, 173, 173, 180, 180, 199, 199, 202, 202, 206, 206, 211, 211, 215, 215, 222, 222, 223, 223, 234, 234, 247, 247, 251, 251, 258, 258, 259, 259, 268, 268, 271, 271, 271, 271, 278, 278, 282, 282, 296, 296, 303, 303, 324, 324, 339, 339, 350, 350, 469, 469, 477, 477, 483, 483, 489, 489, 563, 563, 566, 566, 639, 639, 643, 643, 763, 763, 772, 772, 804, 804, 806, 806, 812, 812, 814, 814, 822, 822, 831, 831, 895, 895, 899, 899, 900, 900, 906, 906, 907, 907, 921, 921, 1031, 1031, 1037, 1037, 1044, 1044, 1046, 1046, 1055, 1055, 1059, 1059, 1065, 1065, 1069, 1069, 1096, 1096, 1113, 1113, 1134, 1134, 1138, 1138, 1142, 1142, 1154, 1154, 1158, 1158, 1186, 1186, 1614, 1614, 1619, 1619, 2443, 2443, 2444, 2444, 2464, 2464, 2466, 2466, 2470, 2470, 2470, 2470, 2522, 2522, 2522, 2522, 3439, 3439, 3448, 3448, 3555, 3555, 3569, 3569], "q = (1/2, 0, 0)": [29, 30, 36, 39, 40, 45, 45, 47, 59, 62, 66, 68, 70, 72, 72, 77, 79, 88, 89, 89, 91, 95, 104, 105, 105, 120, 120, 122, 125, 130, 134, 138, 140, 147, 147, 149, 149, 155, 159, 164, 170, 174, 178, 184, 191, 199, 200, 204, 205, 206, 211, 213, 214, 215, 216, 217, 223, 226, 236, 238, 240, 242, 245, 253, 259, 259, 260, 264, 265, 266, 268, 271, 272, 277, 278, 280, 283, 285, 290, 291, 300, 302, 316, 332, 344, 344, 346, 350, 469, 469, 472, 482, 483, 485, 487, 487, 559, 560, 562, 566, 643, 643, 644, 651, 763, 763, 767, 769, 800, 806, 807, 810, 813, 815, 816, 817, 818, 825, 832, 834, 891, 898, 899, 900, 900, 903, 906, 906, 906, 907, 920, 921, 1034, 1034, 1035, 1036, 1043, 1046, 1047, 1051, 1053, 1054, 1057, 1058, 1062, 1066, 1069, 1069, 1095, 1097, 1111, 1114, 1132, 1136, 1137, 1139, 1140, 1142, 1151, 1154, 1157, 1158, 1159, 1174, 1614, 1615, 1618, 1618, 2443, 2443, 2444, 2444, 2464, 2465, 2466, 2466, 2469, 2469, 2470, 2470, 2521, 2522, 2522, 2522, 3440, 3442, 3444, 3448, 3552, 3555, 3558, 3566], "q = (1/2, 1/2, 0)": [29, 29, 36, 36, 44, 44, 46, 46, 52, 52, 54, 54, 64, 64, 76, 76, 82, 82, 94, 94, 102, 102, 109, 109, 113, 113, 123, 123, 129, 129, 131, 131, 144, 144, 148, 148, 150, 150, 162, 162, 172, 172, 186, 186, 191, 191, 200, 200, 208, 208, 209, 209, 217, 217, 221, 221, 224, 224, 234, 234, 246, 246, 250, 250, 256, 256, 262, 262, 264, 264, 267, 267, 276, 276, 279, 279, 280, 280, 291, 291, 300, 300, 326, 326, 341, 341, 347, 347, 467, 467, 478, 478, 485, 485, 488, 488, 562, 562, 565, 565, 641, 641, 648, 648, 762, 762, 768, 768, 803, 803, 809, 809, 815, 815, 818, 818, 819, 819, 833, 833, 896, 896, 898, 898, 900, 900, 906, 906, 906, 906, 919, 919, 1033, 1033, 1044, 1044, 1045, 1045, 1049, 1049, 1051, 1051, 1056, 1056, 1066, 1066, 1072, 1072, 1095, 1095, 1104, 1104, 1114, 1114, 1138, 1138, 1139, 1139, 1154, 1154, 1156, 1156, 1189, 1189, 1614, 1614, 1618, 1618, 2443, 2443, 2444, 2444, 2465, 2465, 2466, 2466, 2469, 2469, 2470, 2470, 2521, 2521, 2522, 2522, 3440, 3440, 3446, 3446, 3556, 3556, 3564, 3564], "q = (1/2, 1/2, 1/2)": [32, 32, 36, 36, 37, 37, 47, 47, 48, 48, 57, 57, 66, 66, 78, 78, 85, 85, 88, 88, 104, 104, 104, 104, 115, 115, 125, 125, 126, 126, 134, 134, 141, 141, 150, 150, 152, 152, 159, 159, 176, 176, 188, 188, 194, 194, 202, 202, 202, 202, 207, 207, 217, 217, 219, 219, 223, 223, 240, 240, 241, 241, 253, 253, 256, 256, 260, 260, 263, 263, 268, 268, 277, 277, 280, 280, 286, 286, 287, 287, 308, 308, 314, 314, 343, 343, 347, 347, 467, 467, 481, 481, 481, 481, 489, 489, 562, 562, 565, 565, 640, 640, 650, 650, 763, 763, 767, 767, 803, 803, 808, 808, 816, 816, 818, 818, 824, 824, 826, 826, 898, 898, 899, 899, 904, 904, 905, 905, 907, 907, 914, 914, 1034, 1034, 1043, 1043, 1045, 1045, 1048, 1048, 1052, 1052, 1058, 1058, 1067, 1067, 1070, 1070, 1095, 1095, 1104, 1104, 1114, 1114, 1138, 1138, 1139, 1139, 1155, 1155, 1155, 1155, 1190, 1190, 1614, 1614, 1618, 1618, 2443, 2443, 2444, 2444, 2465, 2465, 2466, 2466, 2470, 2470, 2470, 2470, 2522, 2522, 2522, 2522, 3442, 3442, 3443, 3443, 3556, 3556, 3564, 3564]}, "dispersion_cm-1": {"(ζ, 0, 0)": {"ζ = 0": [0, 0, 0, 28, 37, 40, 46, 46, 53, 54, 56, 67, 68, 72, 73, 77, 79, 85, "…", 3455, 3552, 3554, 3559, 3569], "ζ = 1/4*": [20, 27, 32, 33, 34, 40, 46, 49, 56, 58, 62, 63, 63, 72, 75, "…", 3453, 3552, 3555, 3559, 3568], "ζ = 1/2": [29, 30, 36, 39, 40, 45, 45, 47, 59, 62, 65, 69, 69, 72, 73, "…", 3448, 3552, 3555, 3558, 3566]}, "(0, ζ, 0)": {"ζ = 0": [0, 0, 0, 28, 37, 40, 46, 46, 53, 54, 56, 67, 69, 72, 73, 79, 79, "…", 3455, 3552, 3559, 3565, 3573], "ζ = 1/4*": [17, 20, 27, 29, 35, 37, 42, 43, 52, 53, 63, 65, 69, 70, 74, "…", 3452, 3553, 3558, 3566, 3572], "ζ = 1/2": [26, 26, 30, 30, 36, 36, 42, 42, 55, 55, 64, 64, 66, 66, 78, 78, 85, 85, 89, 89, 96, 96, 101, 101, 110, 110, 120, 120, 122, 122, "…", 2522, 2522, 3439, 3439, 3448, 3448, 3555, 3555, 3569, 3569]}, "(0, 0, ζ)": {"ζ = 0": [0, 0, 0, 28, 37, 40, 46, 46, 53, 54, 56, 67, 68, 72, 73, 77, 79, "…", 3455, 3552, 3554, 3559, 3566], "ζ = 1/4*": [9, 14, 20, 25, 36, 38, 44, 48, 52, 53, 57, 66, 69, 71, 73, "…", 3455, 3552, 3554, 3560, 3565], "ζ = 1/2": [18, 18, 25, 25, 39, 39, 42, 42, 51, 51, 62, 62, 70, 70, 75, 75, 83, 83, 91, 91, 93, 93, 98, 98, 111, 111, 122, 122, 126, 126, "…", 2522, 2522, 3441, 3441, 3455, 3455, 3553, 3553, 3562, 3562]}}, "density_of_states": {"bin_width_cm-1": 200, "percent_of_modes": [24, 22, 6, 4, 12, 17, 0, 0, 2, 0, 0, 0, 8, 0, 0, 0, 0, 4]}, "mean_frequency_cm-1": 819, "mean_frequency_by_element_cm-1": {"U": 140, "H": 1492, "P": 485, "O": 436}, "debye_temperature_of_the_mean_frequency_K": 1572, "widest_gap_cm-1": 917, "branch_groups": [{"branches": 88, "range_cm-1": [0, 356], "kinetic_energy_percent": {"O": 65, "P": 16, "U": 13}}, {"branches": 8, "range_cm-1": [466, 491], "kinetic_energy_percent": {"O": 70, "P": 26}}, {"branches": 4, "range_cm-1": [559, 569], "kinetic_energy_percent": {"H": 94}}, {"branches": 4, "range_cm-1": [637, 658], "kinetic_energy_percent": {"H": 93}}, {"branches": 4, "range_cm-1": [761, 773], "kinetic_energy_percent": {"H": 91}}, {"branches": 12, "range_cm-1": [800, 835], "kinetic_energy_percent": {"H": 46, "O": 42, "P": 12}}, {"branches": 12, "range_cm-1": [891, 923], "kinetic_energy_percent": {"H": 64, "O": 32}}, {"branches": 16, "range_cm-1": [1028, 1072], "kinetic_energy_percent": {"H": 42, "O": 41, "P": 17}}, {"branches": 16, "range_cm-1": [1095, 1191], "kinetic_energy_percent": {"H": 52, "O": 30, "P": 18}}, {"branches": 4, "range_cm-1": [1614, 1620], "kinetic_energy_percent": {"H": 93}}, {"branches": 4, "range_cm-1": [2443, 2445], "kinetic_energy_percent": {"H": 97}}, {"branches": 8, "range_cm-1": [2464, 2470], "kinetic_energy_percent": {"H": 97}}, {"branches": 4, "range_cm-1": [2521, 2522], "kinetic_energy_percent": {"H": 97}}, {"branches": 4, "range_cm-1": [3439, 3456], "kinetic_energy_percent": {"H": 95}}, {"branches": 4, "range_cm-1": [3552, 3573], "kinetic_energy_percent": {"H": 93}}], "zero_point_energy_meV_per_atom": 152.4, "vibrational_free_energy_meV_per_atom": {"50 K": 152, "100 K": 150, "200 K": 141, "298 K": 126, "600 K": 56, "1000 K": -82}, "vibrational_entropy_J_per_K_mol_atoms": {"50 K": 2.2, "100 K": 5.7, "200 K": 11.8, "298 K": 16.6, "600 K": 27.8, "1000 K": 38.0}, "isochoric_heat_capacity_J_per_K_mol_atoms": {"50 K": 3.3, "100 K": 6.8, "200 K": 10.8, "298 K": 13.5, "600 K": 18.4, "1000 K": 21.2}, "isochoric_specific_heat_at_298_K_J_per_g_K": 0.516, "mean_on_site_force_constant_N_per_m": {"U": 766, "H": 190, "P": 883, "O": 344}, "rms_displacement_along_one_axis_at_298_K_Å": {"U": 0.122, "H": 0.231, "P": 0.146, "O": 0.166}, "rms_displacement_along_one_axis_at_0_K_Å": {"U": 0.035, "H": 0.148, "P": 0.058, "O": 0.073}, "rms_displacement_by_axis_at_298_K_Å": {"U": {"a": 0.129, "b": 0.111, "c": 0.129}, "H": {"a": 0.245, "b": 0.229, "c": 0.225}, "P": {"a": 0.158, "b": 0.139, "c": 0.142}, "O": {"a": 0.177, "b": 0.148, "c": 0.168}}}, "ground_state": {"method": "r²SCAN+rVV10", "program": "dft", "energy_above_hull_meV_per_atom": 123, "magnetic_order": "none"}, "notes_on_the_results": {"notes": ["The zone's boundary is listed only where a wave doubles the cell. The softest mode there has 57% of its kinetic energy on U, 27% on O and 15% on P, and moves the atoms mostly along a.", "The remaining notes are on the crystal's structure and ground state.", "The ground state's band edges weren't searched for again with spin–orbit coupling, so its gap with that may be too wide."]}, "run_times": {"this_property": ["r²SCAN+rVV10 single point, 435 runs: from 20 s (64 atoms, 32 k-points) to 2.8 min (128 atoms, 16 k-points) on 16 vCPUs, summing to 9.1 h.", "r²SCAN DFPT permittivity and Born charges with their ground state (64 atoms, 24 k-points, 32-point k-mesh for the field's response in a reduced basis): 17 min on 16 vCPUs (Intel Xeon).", "phonopy, phonon spectrum and thermal properties from given force constants (64 atoms): 24 s on 4 vCPUs (AMD EPYC).", "phonopy, phonon density of states from given force constants (64 atoms): 7 s on 4 vCPUs (AMD EPYC).", "phonopy, phonon dispersion from given force constants (64 atoms): 4 s on 4 vCPUs (AMD EPYC).", "Together these used 150 vCPU-hours."]}}